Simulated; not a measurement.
{"property": "adsorption energy", "adsorbate": "RuCp2", "adsorbate_name": "bis(cyclopentadienyl)ruthenium", "adsorbate_formula": "C10H10Ru", "surface": "bare Cu(111)", "series": ["Adsorption of compounds of Ru on bare Cu(111), changing the ligands", "Adsorption of the compounds MCp2 on bare Cu(111), changing the central atom M", "Adsorption of RuCp2 on the close-packed faces of bare metals, changing the metal", "Adsorption of RuCp2 on bare Cu, changing the face", "Adsorption of RuCp2 on the metals, nitrides and oxides that meet in selective deposition, changing the surface"], "definition": "The energy of the slab with one adsorbate, less those of the relaxed clean slab and the free adsorbate, so that a negative one means binding. It has no zero-point, thermal or spin–orbit term.", "method": "Plane-wave PAW DFT, with a dipole correction and Gaussian smearing of 0.2 eV, extrapolated to none. r²SCAN+rVV10 relaxed the slabs at a cutoff of 570 eV with a shifted 2×2 mesh, and their energies are single points with a shifted 4×4 mesh. rev-vdW-DF2 and vdW-DF2 each relaxed the lowest structure and its references again, with no search of its own (so a looser form may be lower in it) and with the slab scaled to its own lattice, at 510 eV (570 for vdW-DF2). The free adsorbate is in a box, at Γ with 0.01 eV of smearing, relaxed from a conformer that the learned potential OrbMol chose. The DFT code's cutoffs are the middle of a smooth edge, and its single points have its search for lower electronic states. The slab's runs have no spin, and that with the adsorbate was tested for a magnetic state.", "slab": "The slab was cut from the bulk crystal, with 4 atomic layers. The lowest 2 are held at the bulk's places. Its cell has 64 Cu, and one adsorbate on one side, which is 1.14 per nm².", "search": "The learned potential PET-MAD with D3 and another learned potential proposed poses from 240 starts and 48 further moves. DFT took a few steps in 14 trials, and went on to relax 2. The search was for the whole molecule, and didn't look for its reactions, whose products may lie much lower. A further search with PET-MAD, from 80 more starts, let the molecule's ligands slip on its metal, and DFT's trials include its best whole poses. Starts were put in contact, so a barrier may lie between the gas and a structure here.", "known_errors": "Against 16 measured energies of NH₃ and small organic molecules on Cu, Ag, Au and Pt, r²SCAN+rVV10 failed our check. It missed them by 0.22 eV on average (31% of their mean), always binding too strongly, and changes between like cases by 0.22 eV (42%). The other methods' errors in the energies were 11% in rev-vdW-DF2, 34% in vdW-DF2 and 55% in RPBE (4 cases). None of those adsorbates had Ru. Against the RPA on its own structures, on Cu, Ru, Mo and TiN, r²SCAN+rVV10 bound molecules more strongly by 0.42 eV on average (44%, in 38 cases), and atoms and radicals by 0.45 eV (12%, in 17). rev-vdW-DF2 did so by 21% and 13%. In 70 random cases, two searches that were at least as thorough as this one differed by over 0.05 eV in five (by up to 1.2 eV, or about 50%), and in a sixth only one of them found a minimum with the molecule whole. So a lower structure is missed in a few per cent or more. In 25 cases, 1.3 to 2 times the area moved the energy by 0.02 eV on average (1%), and 0.19 at most. On ten metallic faces two more held layers moved CO's and O's energies by 0.06 eV on average (2%), and by 0.13 at most.", "adsorption_energy_eV": {"r²SCAN+rVV10": -0.78, "rev-vdW-DF2": -0.57, "vdW-DF2": -0.45}, "agreement": "The 3 functionals agree on the sign. They span 0.33 eV, or 42% of r²SCAN+rVV10's value.", "log10_of_the_desorption_rate_per_s": {"about": "Only an estimate, which takes the binding energy for the barrier. Its prefactor of 1e16 per second is assumed, and could be off by two or three powers of ten. Each 0.1 eV of error in the energy is about another, and r²SCAN+rVV10 mostly binds too strongly, so the true rate is probably higher, and may lie outside the range. A reaction may come first.", "150 °C": {"r²SCAN+rVV10": 7, "range_over_the_functionals": [7, 11]}, "300 °C": {"r²SCAN+rVV10": 9, "range_over_the_functionals": [9, 12]}}, "in_r²SCAN+rVV10": {"geometry": {"about": "A bond here is a distance within 0.4 Å of the sum of two covalent radii, or 0.3 Å with H, and a partial one within about 0.7 Å.", "binding": "Its C is near enough to the surface's Cu for a long or partial bond.", "bonds_to_the_surface": {"adsorbate C (which had bonds to 2 C, 1 H and 1 Ru) to surface Cu": {"ang": [2.77], "bond_index_ICOBI": [0.03]}}, "height_of_its_lowest_C_over_the_outermost_Cu_ang": 2.78, "largest_move_in_the_slab_but_for_H_ang": {"Cu": 0.02}, "shortest_distance_to_its_periodic_images_ang": 5.7}, "parts_of_the_energy_eV": {"straining_the_slab": 0.01, "straining_the_adsorbate": 0.01, "between_its_periodic_images_without_the_slab": -0.01, "joining_the_two_in_those_shapes": -0.79}, "rVV10's_term_within_the_whole_eV": -0.53, "bader_charges_e": {"net_on_the_adsorbate's_atoms": 0.03, "at_its_closest_bonds_before_and_after": {"adsorbate C (which had bonds to 2 C, 1 H and 1 Ru)": [-0.11, -0.15], "surface Cu": [-0.03, 0.03]}}, "dipole_of_the_free_adsorbate_debye": 0.0, "work_function_clean_and_covered_eV": [4.93, 3.86], "d_band_centre_of_the_clean_site_from_the_fermi_level_eV": {"Cu": -2.6}, "other_relaxed_structures": [{"binding": "No atom of it is within bonding distance of the surface, and it has no ordinary hydrogen bond.", "energy_from_the_same_zero_eV": -0.65}], "structure": {"about": "In Å, from the slab's nearest atom, with z along the outward normal.", "cell_ang": [[10.07, 0.0, 0.0], [-5.035, 8.721, 0.0], [0.0, 0.0, 27.0]], "adsorbate": ["Ru -0.07 -1.38 4.59", "C -0.84 -2.31 6.40", "C -1.22 -0.93 6.38", "C -0.02 -0.15 6.38", "C 1.09 -1.04 6.40", "C 0.58 -2.38 6.41", "H -1.52 -3.15 6.41", "H -2.22 -0.54 6.37", "H 0.03 0.93 6.37", "H 2.13 -0.76 6.40", "H 1.17 -3.28 6.43", "C -1.20 -0.98 2.77", "C -0.82 -2.36 2.79", "C 0.61 -2.43 2.80", "C 1.12 -1.09 2.79", "C 0.00 -0.19 2.77", "H -2.21 -0.59 2.76", "H -1.50 -3.20 2.81", "H 1.20 -3.33 2.82", "H 2.16 -0.80 2.79", "H 0.05 0.89 2.77"], "nearest_atoms_of_the_slab": ["Cu 0.00 0.00 0.00", "Cu -1.27 -2.21 0.00", "Cu -2.53 -0.01 -0.03", "Cu 1.27 -2.21 0.00", "Cu 2.53 -0.01 -0.03", "Cu -2.52 -4.38 -0.02", "Cu 0.00 -4.39 -0.03", "Cu 1.26 2.17 -0.02", "Cu 2.52 -4.38 -0.02", "Cu -1.26 2.17 -0.02", "Cu 3.78 -2.20 -0.02", "Cu -3.79 -2.20 -0.02"]}}, "as_the_other_functionals_relaxed_it": {"rev-vdW-DF2": {"lattice_longer_by_percent": 1.3, "binding": "No atom of it is within bonding distance of the surface, and it has no ordinary hydrogen bond.", "distance_from_its_C_to_Cu_ang": 2.9}, "vdW-DF2": {"lattice_longer_by_percent": 5.4, "binding": "No atom of it is within bonding distance of the surface, and it has no ordinary hydrogen bond.", "distance_from_its_C_to_Cu_ang": 3.34}}, "orbital_levels_from_the_vacuum_eV": {"about": "An empty level within 1.2 eV of the vacuum is left out.", "r²SCAN+rVV10": {"free_adsorbate": {"highest_filled": -4.82}}}, "runs_below": "They are those on the slab with its adsorbate, and any that ran out of memory. The references' had like inputs, and are left out with their warnings. The first steps were stopped after six on purpose, which the DFT code can call a failure.", "run_times": ["relaxations with a learned potential, and not DFT (85 atoms): 33 s on one shared H100.", "search for poses with the learned potential PET-MAD-S 1.6.0 and D3, 2 runs (85 atoms): 1,065 to 1,277 s each on 16 vCPUs (AMD EPYC).", "r²SCAN+rVV10 first steps from several poses in the DFT code, 4 runs (85 atoms): 491 to 1,899 s each on 8 vCPUs (AMD EPYC, Intel Xeon).", "r²SCAN+rVV10 relaxation (85 atoms): 103 s on 8 vCPUs (AMD EPYC).", "r²SCAN+rVV10 single point (85 atoms): 766 s on 32 vCPUs (AMD EPYC).", "r²SCAN+rVV10 single point (85 atoms): 321 s on 16 vCPUs (AMD EPYC).", "rev-vdW-DF2 relaxation (85 atoms): 282 s on 8 vCPUs (AMD EPYC).", "rev-vdW-DF2 single point (85 atoms): 112 s on 16 vCPUs (Intel Xeon).", "vdW-DF2 relaxation (85 atoms): 392 s on 8 vCPUs (AMD EPYC).", "vdW-DF2 single point (85 atoms): 133 s on 16 vCPUs (AMD EPYC)."]}